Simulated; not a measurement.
{"formula": "Sr3AlSb3", "space_group": "Cmce", "property": "point defect", "of": {"defect": "Sr vacancy", "site": ["Sr", "8f", 0, 0.1888, 0.1466]}, "method": {"name": "HSE06 supercell at one k-point, with the atoms held where r²SCAN+rVV10 left them after a search in PBEsol, and corrected for its size", "program": "VASP 6.6.1, with our DFT code for the band gap and the permittivities, and pydefect 0.10.1 for the correction", "known_error": "This sort of defect wasn't checked systematically, but donors' levels deeper than 0.1 eV were 0.3 eV from measured ones on average, and anion vacancies' 0.5 eV; it binds localised holes less deeply than our study in r²SCAN, by up to 2 eV in the widest gaps."}, "notes": ["Charges from +4 to −2 were calculated, in a supercell of 56 atoms whose images lie 10.8 Å apart. There, at one mean-value k-point, away from Γ, VASP relaxed 38 defect structures with PBEsol, and then, with r²SCAN+rVV10, the best at each charge that the defect held. A relaxation stops, often at its first step in the second functional, once it is predicted to gain under 4 meV more in the first or 8 meV in the second, and that gain is counted. One that runs out of steps may have up to 50 meV left. The size correction (after Kumagai and Oba) uses a static permittivity of 15.0 to 16.7 by axis. Of two sites it is on the one that is lowest at a charge of −2, by 0.27 eV in PBEsol. Its other charges were started only there, and on another site its levels may differ.", "At a charge of 0 or above, the vacancy's holes can bond the anions around it in many ways. So further starting structures brought those anions together, or moved one towards the empty site. The most promising new structures, if any, were also relaxed in r²SCAN+rVV10, and count where it finds them clearly lower. A still lower one isn't ruled out.", "The remaining notes are on the crystal's structure and ground state.", "Without spin–orbit coupling, a narrow gap in r²SCAN+rVV10 of a compound of Sb, Te, Hg or Tl can be too wide as well as too narrow.", "With spin–orbit coupling a gap in r²SCAN+rVV10 is usually too narrow, so it needn't be nearer the real one than the gap without."], "caution": "Some of these results are doubtful; see the notes after them.", "structure": {"cell": {"a": 20.419, "b": 6.906, "c": 13.525}, "sites": [["Sr", "8f", 0, 0.1888, 0.1466], ["Sr", "16g", 0.1758, 0.1968, 0.8702], ["Al", "8d", 0.4138, 0, 0], ["Sb", "8f", 0, 0.2126, 0.3929], ["Sb", "16g", 0.1605, 0.2114, 0.6223]], "relaxed_in": "r²SCAN+rVV10", "starting_structure": "a calculated one from the Materials Project"}, "values": {"host_band_gap_eV": 1.03, "stable_charges": null, "transition_levels": [{"charges": "0/-1", "above_valence_band_eV": null, "below_conduction_band_eV": null}, {"charges": "-1/-2", "above_valence_band_eV": null, "below_conduction_band_eV": null}]}, "ground_state": {"method": "r²SCAN+rVV10", "program": "our DFT code", "energy_above_hull_meV_per_atom": 0, "magnetic_order": "none"}, "notes_on_the_results": {"notes": ["VASP then ran HSE06 on four of the defect's structures and on the perfect cell, with the atoms held. Those are the states that were stable in r²SCAN or might become so, and the hybrid hasn't tested any other charge. The valence-band top is the perfect cell's highest level, moved by r²SCAN's step from its k-point to the true top, and the gap of 1.0 eV is HSE06's by our DFT code. These values leave out spin–orbit coupling, which narrows the ground state's gap by 0.18 eV.", "As the Fermi level rises through the gap, the defect's charge seems to go from 0 to −1, then −2. (0/−1) isn't settled: at a charge of 0, a further hole may well be held like the one before it, but this method can't show by how much. (−1/−2) isn't settled: at a charge of −1, the study in r²SCAN, with self-interaction taken out, traps its hole, and the hybrid binds it less than that study does, and by under 0.6 eV if at all, on a structure from that study. It isn't known whether the defect can turn positive.", "Counting from the valence-band top, the study from r²SCAN+rVV10's energies, in the same gap, has (0/−1) not settled; (−1/−2) at 0.39 eV. That study's energy at a charge of −1 isn't plain r²SCAN's, whose self-interaction tends to spread a carrier. The trapped hole's energy is taken from its orbital, as calculated in the same structure without that carrier.", "At a charge of −2, its 6 nearest Sb (at first 3.33 to 3.66 Å away) move about 0.05 Å outwards, and its 2 nearest Al (at first 3.41 Å away) move about 0.2 Å inwards.", "With self-interaction taken out, the study in r²SCAN traps a hole 0.39 eV from the valence-band top, at a charge of −1. Methods can differ by half an eV or more on such a carrier, even on one structure.", "These further numbers aren't settled. A state at a charge of −1 isn't counted, since a carrier is bound less than in r²SCAN with its self-interaction taken out. If it is counted, then by HSE06's own states, at 0, −1 and −2, (0/−1) lies 0.10 eV inside the valence band, and (−1/−2) lies 0.29 eV above the valence-band top. The energy of so spread a hole depends on the cell. At its one k-point, the perfect crystal's highest filled level lies 0.28 eV below the valence-band top, and the hole gains up to 0.07 eV by exchange with itself.", "The remaining notes are on the crystal's structure and ground state.", "The ground state's band edges weren't searched for again with spin–orbit coupling, so its gap with that may be too wide."]}, "run_times": {"this_property": ["Our DFT code, r²SCAN single point, 2 runs (28 atoms): 23 s (12 k-points) and 37 s (48 k-points) on 4 vCPUs.", "Our DFT code, r²SCAN single point with band energies, 2 runs (28 atoms, 45 k-points): 31 s (bands at 4 k-points) and 2.0 min (bands at 49 k-points) on 4 vCPUs.", "Our DFT code, r²SCAN single point with band energies (28 atoms, 36 k-points, bands at 4 k-points): 16 s on 16 vCPUs (AMD EPYC).", "Our DFT code, HSE06 single point (28 atoms, 6 k-points): 2.8 min on 32 vCPUs (AMD EPYC).", "Our DFT code, r²SCAN DFPT Γ-point phonons, permittivity and Born charges with their ground state (28 atoms, 45 k-points, further k-points of its own for the field's response): 12 min on 16 vCPUs (AMD EPYC).", "pydefect, finite-size charge corrections, 42 runs: 2 to 3 s each on 4 vCPUs (AMD EPYC), summing to 1.8 min.", "Its runs, timed or not, include those on the perfect crystal, and the semilocal search for the defect's structures."]}}